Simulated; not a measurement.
{"subject": "A step of wet etching: the In–P bond of InCl₂(H₂O)–PH₂, attacked in water by H₃PO₄, with 3 further water molecules", "context": "The cluster is a free molecule that stands for one site of InP, with no lattice to hold it. A metal starts with at most four neighbours here, fewer than it has in many solids, and so may react far more easily than its film. Its levels include its uptake of water, which is taken to be fast, so they aren't like for like with a nonmetal's. It can take up only the case's own few waters, which it shares with any second metal, so it may still have too few. The etchant is met in hot phosphoric acid. Clusters and etchants are crossed systematically, so this needn't be a workable etch, and one step's rate isn't a film's etch rate.", "cluster_smiles": "[OH2]->[In:1]([Cl])([Cl])[PH2:2]", "etchant_smiles": "[OH:3]P(O)(O)=O", "numbered_atoms": "1 is the centre, 2 leaves it, and 3 or an atom like it attacks. Protons on N, O, S and halogens are free to move, so the names are of the starting forms.", "total_charge": 0, "method": {"search": "A learned potential (OrbMol-v2), with a correction for the solvent that we fitted to DFT, searched at random for the complexes, intermediates and saddles, with protons passing directly or by way of the other molecules. It kept only paths on which the named etchant breaks the named bond, though a water may bind the centre too, and which leave the cluster's other bonds whole. So an attack by another of the molecules, on another bond or on a capping group may be faster. Most of that search ran on a quicker network that we taught to copy the potential, which then refined the lowest. A second search tried more of the waters on each metal, and other ways of sharing them and their protons, at the minima and saddles of the likelier paths, and a third did so again at those that then seemed to decide the barrier. DFT converged those that seemed clearly lower, and ωB97M-V chose among them. B3LYP-D4 binds each of a metal's ligands about 10 kJ/mol more weakly than ωB97M-V. That, and its liking for H₃O⁺, were then allowed for in choosing those forms, the paths and the side wells. All structures are closed shells, so no path by way of radicals, or of the solid's own electrons and holes, was searched.", "structures_and_vibrations": "B3LYP-D4 in PySCF, in a C-PCM continuum of water with SMD's radii (but at least 2 Å for metals), then converged the lowest candidates, followed each saddle downhill to both its ends by relaxations in short steps, and gave the vibrations, by differences of its forces. Its basis is def2-SVP on H to F, and def2-TZVP on heavier atoms without the main groups' f functions, with diffuse functions on N, chalcogens and halogens. Every structure, vibration and energy here is from DFT or beyond. ", "energies": "Final energies are single points by PySCF, in the def2-TZVPD basis with density fitting, in SMD's continuum of water at 25 °C, with SMD18's radii for Br and I and at least 2 Å for each metal. Elements past Kr have def2's scalar-relativistic core potentials, and there is no other relativity, no spin–orbit coupling and no counterpoise correction. The second continuum is C-PCM, with 1.2 times the van der Waals radii (1.32 Å for H, and at least 2.4 Å for metals) and no surface tensions. The values in a vacuum are on the same structures. There most ions with two or more negative charges don't bind their last electrons, which only the basis holds in. CCSD(T) is a composite estimate of its basis limit in a vacuum, with ωB97M-V's solvation energy added: Hartree–Fock in quadruple zeta, MP2's correlation extrapolated from triple and quadruple zeta (both by PySCF), and Psi4's DLPNO-CCSD(T) less its local MP2 in triple zeta, with its normal cut-offs, but for a tight one on pairs and looser ones on triples. The bases are jun-cc-pV(n+d)Z for H, B to F and Al to Cl, cc-pwCVnZ for the d block, and aug-cc-pwCVnZ less its highest diffuse shell for the heavier p block, with core potentials from Cu on. The d block's outer cores and the heavier p block's d shells are correlated, and other cores are frozen. On 14 small reactions of ours, the local approximation was 0.014 eV (0.6% of their mean size) from canonical CCSD(T) on average, and at most 0.04 eV (3%), and bound every complex a little too weakly.", "charges_and_bond_orders": "Charges, Wiberg's bond orders (both in intrinsic atomic orbitals) and frontier levels are ωB97M-V's in SMD. Atoms are numbered by their lines in that point's own structure, and angles are in degrees.", "free_energies": "A free energy adds to each method's energy the zero-point and thermal terms of a rigid rotor and harmonic oscillator, with Grimme's free-rotor entropy for soft modes, at 1 mol/L. Each state is the lowest arrangement that was found for it, with no symmetry number or entropy of conformers, so values are for one bond. Changes of conformer and of hydrogen bonds, the moves of protons away from an intermediate's centre or within the reactants' and products' complexes, and a metal's uptake of water are all taken to be fast.", "barriers_and_rates": "The barrier is the largest rise in free energy along the path, from the separate reactants, their complex, or any intermediate that is reached before that rise's top. B3LYP-D4, with estimated thermal terms, judges which minima off the path are so reached. But where such a minimum seemed deep enough to raise the barrier, and its way in lay within about 30 kJ/mol of that top, ωB97M-V at 25 °C settles it for all methods. Every method's barrier is along the path that is lowest by ωB97M-V, which needn't be its own lowest. Rates are Eyring's, with no tunnelling or recrossing. The continuum is that of pure water at 25 °C at every temperature, which is a rough stand-in for a hot or concentrated bath, and its own entropy is counted in the energy. Bringing molecules together costs a gas's entropy here, so a barrier from the separate reactants probably grows too fast with temperature, by roughly 15 kJ/mol in 100 K, and these rates give no reliable activation energy."}, "known_errors": "These calculations missed their check against measurements, in every method. On 31 measured rates of molecules in water, ωB97M-V's barriers are 13 kJ/mol (17%) off on average, which is over a hundredfold in rate. It orders 49 of 53 clearly different pairs of molecules' rates rightly, but its differences are about as far off as the measured ones are large. Against 19 etch rates of Si, Ge and their compounds, each taken as one site's barrier, it's 27 kJ/mol (30%) off, and orders only 16 of 21 clear pairs rightly, so it doesn't predict selectivities. Its 22 activation energies are 30 kJ/mol (51%) too low on average. No molecule tested an oxidation, fluoride's attack on Si, or any bond of Si or Ge but Si–O, and nothing tested HfO₂, ZrO₂, a low-k film or any III–V compound but AlN. For metals, ωB97M-V's barriers are 15 kJ/mol (29%) too low on average for eight exchanges on dissolved Al and Ga. Against nine etch rates of metals' oxides they are 44 (54%) too low, and order only 8 of 14 clear pairs rightly. In our own tests, three new searches in place of the one, with an earlier and less thorough way of following them up, moved 102 barriers by 4 kJ/mol (6%) on average, 13 of them by over 10, and by at most 26. Converging and vibrating the structures again in a triple-zeta basis on every atom moved 21 smaller cases' barriers by 1.2 kJ/mol (1.4%) on average, and by at most 4. The forces leave out the grid's response. Adding it, on a finer grid, moved 34 structures' free energies by 0.3 kJ/mol on average (0.4% of a typical barrier), and by at most 3.", "separate_reactants": {"about": "The zero of every level is the cluster alone at 1 mol/L, and the etchant together with its waters at 1 mol/L, each in the continuum. Its metal has taken up no more water there, so the other levels include any that it then binds.", "cluster": {"centre": "In2", "centre's_charge": 1.11, "centre's_neighbours": [{"atoms": "In2–P3", "group": "PH₂, which leaves", "length_ang": 2.5, "bond_order": 0.93, "charge": -0.23}, {"atoms": "In2–O1", "group": "OH₂", "length_ang": 2.284, "bond_order": 0.26, "charge": -0.72, "hydrogen_bonds_accepted": 0, "angle_from_the_leaving_atom": 105}, {"atoms": "In2–Cl4", "group": "Cl", "length_ang": 2.434, "bond_order": 0.69, "charge": -0.54, "hydrogen_bonds_accepted": 0, "angle_from_the_leaving_atom": 123}, {"atoms": "In2–Cl5", "group": "Cl", "length_ang": 2.432, "bond_order": 0.68, "charge": -0.54, "hydrogen_bonds_accepted": 0, "angle_from_the_leaving_atom": 124}], "highest_filled_eV": -9.308, "lowest_empty_eV": 0.065}, "etchant_with_its_waters": {"molecules": "H₃PO₄ + 3 H₂O", "highest_filled_eV": -11.023, "imaginary_modes_counted_as_real_per_cm": ["14i"]}}, "mechanism": "binding first: the metal takes a new group, beside its waters or in place of one, and the bond breaks afterwards", "lowest_path_found": [{"point": "the reactants' complex", "molecules": "InH₄POCl₂ + H₃PO₄ + 3 H₂O", "free_energy_at_25_C_kJ_per_mol": {"ωB97M-V": 17.4, "PBE0-D3(BJ)": 9.9, "r²SCAN-D4": 11.1, "LC-ωPBE-D3(BJ)": 13.4, "ωB97M-V in C-PCM": 11.7}, "energy_without_thermal_terms_by_ωB97M-V_kJ_per_mol": -50.8, "centre": "In2", "centre's_charge": 1.07, "centre's_neighbours": [{"atoms": "In2–P5", "group": "PH₂, which leaves", "length_ang": 2.502, "bond_order": 0.94, "charge": -0.22}, {"atoms": "In2–O1", "group": "OH₂", "length_ang": 2.203, "bond_order": 0.33, "charge": -0.76, "hydrogen_bonds_accepted": 0, "angle_from_the_leaving_atom": 110}, {"atoms": "In2–Cl3", "group": "Cl", "length_ang": 2.435, "bond_order": 0.7, "charge": -0.53, "hydrogen_bonds_accepted": 0, "angle_from_the_leaving_atom": 126}, {"atoms": "In2–Cl4", "group": "Cl", "length_ang": 2.472, "bond_order": 0.62, "charge": -0.53, "hydrogen_bonds_accepted": 1, "angle_from_the_leaving_atom": 119}]}, {"point": "saddle 1", "what": "Between the two ends of its descents, In2–O10 forms.", "unstable_mode_per_cm": "46i", "that_mode_mostly_changes": ["In2–O10"], "free_energy_at_25_C_kJ_per_mol": {"ωB97M-V": 31.0, "PBE0-D3(BJ)": 27.9, "r²SCAN-D4": 23.9, "LC-ωPBE-D3(BJ)": 31.6, "ωB97M-V in C-PCM": 21.2}, "energy_without_thermal_terms_by_ωB97M-V_kJ_per_mol": -38.4, "centre": "In2", "centre's_charge": 1.07, "centre's_neighbours": [{"atoms": "In2–P5", "group": "PH₂, which leaves", "length_ang": 2.502, "bond_order": 0.93, "charge": -0.22}, {"atoms": "In2–O1", "group": "OH₂", "length_ang": 2.28, "bond_order": 0.26, "charge": -0.7, "hydrogen_bonds_accepted": 1, "angle_from_the_leaving_atom": 119}, {"atoms": "In2–Cl3", "group": "Cl", "length_ang": 2.477, "bond_order": 0.62, "charge": -0.51, "hydrogen_bonds_accepted": 1, "angle_from_the_leaving_atom": 124}, {"atoms": "In2–Cl4", "group": "Cl", "length_ang": 2.472, "bond_order": 0.65, "charge": -0.56, "hydrogen_bonds_accepted": 0, "angle_from_the_leaving_atom": 115}, {"atoms": "In2–O10", "group": "O(P)", "length_ang": 2.673, "bond_order": 0.14, "charge": -1.0, "hydrogen_bonds_accepted": 1, "angle_from_the_leaving_atom": 85}]}, {"point": "intermediate 1", "what": "an intermediate with the bond whole, and a new group other than water on the metal", "molecules": "InH₅P₂O₄Cl₂ + 4 H₂O", "free_energy_at_25_C_kJ_per_mol": {"ωB97M-V": -4.2, "PBE0-D3(BJ)": -14.6, "r²SCAN-D4": -12.8, "LC-ωPBE-D3(BJ)": -9.3, "ωB97M-V in C-PCM": -14.0}, "energy_without_thermal_terms_by_ωB97M-V_kJ_per_mol": -69.0, "centre": "In2", "centre's_charge": 1.06, "centre's_neighbours": [{"atoms": "In2–P5", "group": "PH₂, which leaves", "length_ang": 2.501, "bond_order": 0.92, "charge": -0.23}, {"atoms": "In2–Cl3", "group": "Cl", "length_ang": 2.453, "bond_order": 0.65, "charge": -0.52, "hydrogen_bonds_accepted": 1, "angle_from_the_leaving_atom": 122}, {"atoms": "In2–Cl4", "group": "Cl", "length_ang": 2.466, "bond_order": 0.64, "charge": -0.52, "hydrogen_bonds_accepted": 1, "angle_from_the_leaving_atom": 121}, {"atoms": "In2–O10", "group": "O(P)", "length_ang": 2.161, "bond_order": 0.36, "charge": -1.0, "hydrogen_bonds_accepted": 0, "angle_from_the_leaving_atom": 114}]}, {"point": "saddle 2", "what": "Between the two ends of its descents, H18 moves from O6 to O13 and H25 moves from O13 to P5.", "unstable_mode_per_cm": "1037i", "that_mode_mostly_changes": ["O13–H25", "P5–H25"], "free_energy_at_25_C_kJ_per_mol": {"ωB97M-V": 55.7, "PBE0-D3(BJ)": 36.1, "r²SCAN-D4": 35.3, "LC-ωPBE-D3(BJ)": 35.5, "ωB97M-V in C-PCM": 50.9}, "energy_without_thermal_terms_by_ωB97M-V_kJ_per_mol": -2.5, "centre": "In2", "centre's_charge": 1.16, "centre's_neighbours": [{"atoms": "In2–P5", "group": "PH₃, which leaves", "length_ang": 2.516, "bond_order": 0.77, "charge": 0.04}, {"atoms": "In2–Cl3", "group": "Cl", "length_ang": 2.424, "bond_order": 0.7, "charge": -0.5, "hydrogen_bonds_accepted": 1, "angle_from_the_leaving_atom": 118}, {"atoms": "In2–Cl4", "group": "Cl", "length_ang": 2.429, "bond_order": 0.68, "charge": -0.5, "hydrogen_bonds_accepted": 1, "angle_from_the_leaving_atom": 121}, {"atoms": "In2–O10", "group": "O(P)", "length_ang": 2.108, "bond_order": 0.42, "charge": -1.02, "hydrogen_bonds_accepted": 0, "angle_from_the_leaving_atom": 104}], "other_changing_bonds": [{"atoms": "P5–H25", "length_ang": 1.613, "bond_order": 0.63}, {"atoms": "O13–H25", "length_ang": 1.342, "bond_order": 0.3}]}, {"point": "intermediate 2", "what": "an intermediate with the bond whole, and a new group other than water on the metal", "molecules": "InH₉P₂O₆Cl₂ + 2 H₂O", "free_energy_at_25_C_kJ_per_mol": {"ωB97M-V": -12.8, "PBE0-D3(BJ)": -0.7, "r²SCAN-D4": -17.2, "LC-ωPBE-D3(BJ)": -21.8, "ωB97M-V in C-PCM": -29.3}, "energy_without_thermal_terms_by_ωB97M-V_kJ_per_mol": -83.9, "centre": "In2", "centre's_charge": 1.2, "centre's_neighbours": [{"atoms": "In2–P5", "group": "PH₃, which leaves", "length_ang": 2.677, "bond_order": 0.49, "charge": 0.22}, {"atoms": "In2–O1", "group": "OH₂", "length_ang": 2.271, "bond_order": 0.28, "charge": -0.75, "hydrogen_bonds_accepted": 0, "angle_from_the_leaving_atom": 86}, {"atoms": "In2–Cl3", "group": "Cl", "length_ang": 2.495, "bond_order": 0.6, "charge": -0.56, "hydrogen_bonds_accepted": 1, "angle_from_the_leaving_atom": 94}, {"atoms": "In2–Cl4", "group": "Cl", "length_ang": 2.482, "bond_order": 0.63, "charge": -0.57, "hydrogen_bonds_accepted": 0, "angle_from_the_leaving_atom": 91}, {"atoms": "In2–O10", "group": "O(P)", "length_ang": 2.177, "bond_order": 0.37, "charge": -1.01, "hydrogen_bonds_accepted": 0, "angle_from_the_leaving_atom": 172}, {"atoms": "In2–O13", "group": "OH₂", "length_ang": 2.309, "bond_order": 0.25, "charge": -0.74, "hydrogen_bonds_accepted": 0, "angle_from_the_leaving_atom": 87}]}, {"point": "saddle 3", "what": "Between the two ends of its descents, In2–P5 breaks.", "unstable_mode_per_cm": "49i", "that_mode_mostly_changes": ["In2–P5"], "free_energy_at_25_C_kJ_per_mol": {"ωB97M-V": 10.2, "PBE0-D3(BJ)": 24.9, "r²SCAN-D4": 10.5, "LC-ωPBE-D3(BJ)": 6.2, "ωB97M-V in C-PCM": 2.4}, "energy_without_thermal_terms_by_ωB97M-V_kJ_per_mol": -55.8, "centre": "In2", "centre's_charge": 1.31, "centre's_neighbours": [{"atoms": "In2–P5", "group": "PH₃, which leaves", "length_ang": 3.782, "bond_order": 0.09, "charge": 0.07}, {"atoms": "In2–O1", "group": "OH₂", "length_ang": 2.253, "bond_order": 0.29, "charge": -0.73, "hydrogen_bonds_accepted": 0, "angle_from_the_leaving_atom": 84}, {"atoms": "In2–Cl3", "group": "Cl", "length_ang": 2.408, "bond_order": 0.73, "charge": -0.51, "hydrogen_bonds_accepted": 0, "angle_from_the_leaving_atom": 83}, {"atoms": "In2–Cl4", "group": "Cl", "length_ang": 2.405, "bond_order": 0.72, "charge": -0.52, "hydrogen_bonds_accepted": 0, "angle_from_the_leaving_atom": 163}, {"atoms": "In2–O9", "group": "O(P)", "length_ang": 2.133, "bond_order": 0.38, "charge": -1.0, "hydrogen_bonds_accepted": 1, "angle_from_the_leaving_atom": 57}, {"atoms": "In2–O11", "group": "OH₂", "length_ang": 2.264, "bond_order": 0.29, "charge": -0.74, "hydrogen_bonds_accepted": 0, "angle_from_the_leaving_atom": 82}]}, {"point": "the products' complex", "molecules": "InH₈PO₇Cl₂ + H₃P + H₂O", "free_energy_at_25_C_kJ_per_mol": {"ωB97M-V": -10.0, "PBE0-D3(BJ)": 12.6, "r²SCAN-D4": -8.9, "LC-ωPBE-D3(BJ)": -8.6, "ωB97M-V in C-PCM": -25.4}, "energy_without_thermal_terms_by_ωB97M-V_kJ_per_mol": -71.6, "centre": "In2", "centre's_charge": 1.33, "centre's_neighbours": [{"atoms": "In2–P5", "group": "PH₃, which leaves", "length_ang": 7.041, "bond_order": 0, "charge": 0.07}, {"atoms": "In2–O1", "group": "OH₂", "length_ang": 2.281, "bond_order": 0.27, "charge": -0.73, "hydrogen_bonds_accepted": 0}, {"atoms": "In2–Cl3", "group": "Cl", "length_ang": 2.45, "bond_order": 0.67, "charge": -0.55, "hydrogen_bonds_accepted": 0}, {"atoms": "In2–Cl4", "group": "Cl", "length_ang": 2.459, "bond_order": 0.66, "charge": -0.56, "hydrogen_bonds_accepted": 0}, {"atoms": "In2–O10", "group": "O(P)", "length_ang": 2.176, "bond_order": 0.35, "charge": -1.02, "hydrogen_bonds_accepted": 0}, {"atoms": "In2–O11", "group": "OH₂", "length_ang": 2.296, "bond_order": 0.26, "charge": -0.73, "hydrogen_bonds_accepted": 0}, {"atoms": "In2–O13", "group": "OH₂", "length_ang": 2.272, "bond_order": 0.28, "charge": -0.74, "hydrogen_bonds_accepted": 0}], "imaginary_modes_counted_as_real_per_cm": ["12i", "5i"]}], "barrier": {"at_25_C_kJ_per_mol": {"ωB97M-V": 59.9, "PBE0-D3(BJ)": 50.6, "r²SCAN-D4": 48.0, "LC-ωPBE-D3(BJ)": 44.9, "ωB97M-V in C-PCM": 64.9}, "range_over_the_methods_kJ_per_mol": 20.0, "that_range_as_percent_of_ωB97M-V's_barrier": 33, "by_ωB97M-V_it_runs": "from intermediate 1 to saddle 2", "its_parts_by_ωB97M-V_kJ_per_mol": {"energy_in_a_vacuum": 109.3, "the_continuum": -42.8, "zero_point_energy": -8.1, "thermal_enthalpy": -2.2, "minus_T_times_entropy": 3.7}, "the_same_rise_by_the_structures'_B3LYP-D4_kJ_per_mol": 48.4}, "rates": [{"celsius": 25, "barrier_by_ωB97M-V_kJ_per_mol": 59.9, "log10_of_the_rate_per_second_with_1_mol_per_L_of_etchant": {"ωB97M-V": 2.3, "PBE0-D3(BJ)": 3.9, "r²SCAN-D4": 4.4, "LC-ωPBE-D3(BJ)": 4.9, "ωB97M-V in C-PCM": 1.4}}, {"celsius": 80, "barrier_by_ωB97M-V_kJ_per_mol": 67.8, "log10_of_the_rate_per_second_with_1_mol_per_L_of_etchant": {"ωB97M-V": 2.8, "PBE0-D3(BJ)": 5.3, "r²SCAN-D4": 5.7, "LC-ωPBE-D3(BJ)": 5.8, "ωB97M-V in C-PCM": 3.2}}, {"celsius": 160, "barrier_by_ωB97M-V_kJ_per_mol": 85.3, "log10_of_the_rate_per_second_with_1_mol_per_L_of_etchant": {"ωB97M-V": 2.7, "PBE0-D3(BJ)": 5.0, "r²SCAN-D4": 5.1, "LC-ωPBE-D3(BJ)": 5.1, "ωB97M-V in C-PCM": 3.3}}], "other_minima": [{"point": "intermediate 3", "what": "an intermediate with the bond whole, and a new group other than water on the metal", "molecules": "InH₇P₂O₅Cl₂ + 3 H₂O", "free_energy_at_25_C_kJ_per_mol": {"ωB97M-V": 26.5, "PBE0-D3(BJ)": 24.4, "r²SCAN-D4": 20.2, "LC-ωPBE-D3(BJ)": 26.5, "ωB97M-V in C-PCM": 18.9}, "energy_without_thermal_terms_by_ωB97M-V_kJ_per_mol": -38.3, "centre": "In2", "centre's_charge": 1.06, "centre's_neighbours": [{"atoms": "In2–P5", "group": "PH₂, which leaves", "length_ang": 2.502, "bond_order": 0.92, "charge": -0.23}, {"atoms": "In2–O1", "group": "OH₂", "length_ang": 2.364, "bond_order": 0.23, "charge": -0.72, "hydrogen_bonds_accepted": 0, "angle_from_the_leaving_atom": 99}, {"atoms": "In2–Cl3", "group": "Cl", "length_ang": 2.476, "bond_order": 0.61, "charge": -0.52, "hydrogen_bonds_accepted": 1, "angle_from_the_leaving_atom": 127}, {"atoms": "In2–Cl4", "group": "Cl", "length_ang": 2.43, "bond_order": 0.69, "charge": -0.53, "hydrogen_bonds_accepted": 0, "angle_from_the_leaving_atom": 127}, {"atoms": "In2–O9", "group": "OH(P)", "length_ang": 2.565, "bond_order": 0.15, "charge": -0.86, "hydrogen_bonds_accepted": 0, "angle_from_the_leaving_atom": 89}]}], "ways_into_side_wells": [{"from": "the reactants' complex", "to": "intermediate 3", "point": "held point 1", "what": "No lower saddle was found for this part, in which In2–O9 forms. In its place this is the structure relaxed with In2–O9 held apart, from which DFT falls to the bonded side when it's let go.", "force_left_on_that_bond_eV_per_ang": 0.05, "free_energy_at_25_C_kJ_per_mol": {"ωB97M-V": 36.7, "PBE0-D3(BJ)": 32.4, "r²SCAN-D4": 32.4, "LC-ωPBE-D3(BJ)": 36.1, "ωB97M-V in C-PCM": 35.6}, "energy_without_thermal_terms_by_ωB97M-V_kJ_per_mol": -27.2, "centre": "In2", "centre's_charge": 1.08, "centre's_neighbours": [{"atoms": "In2–P5", "group": "PH₂, which leaves", "length_ang": 2.496, "bond_order": 0.94, "charge": -0.2}, {"atoms": "In2–O1", "group": "OH₂", "length_ang": 2.278, "bond_order": 0.28, "charge": -0.71, "hydrogen_bonds_accepted": 0, "angle_from_the_leaving_atom": 106}, {"atoms": "In2–Cl3", "group": "Cl", "length_ang": 2.466, "bond_order": 0.62, "charge": -0.51, "hydrogen_bonds_accepted": 1, "angle_from_the_leaving_atom": 122}, {"atoms": "In2–Cl4", "group": "Cl", "length_ang": 2.428, "bond_order": 0.69, "charge": -0.53, "hydrogen_bonds_accepted": 0, "angle_from_the_leaving_atom": 127}, {"atoms": "In2–O9", "group": "OH(P)", "length_ang": 3.678, "bond_order": 0, "charge": -0.87, "hydrogen_bonds_accepted": 0, "angle_from_the_leaving_atom": 79}]}], "net_reaction": {"about": "That bond's reaction with the neutral reagent, between separate molecules in the continuum with no explicit water, each at 1 mol/L but for water, which is pure. Against eight measured equilibria, ωB97M-V's net reactions are 28 kJ/mol (109%) too favourable for the four in which HF replaces a borate's OH, and 6 (47%) off on average for the rest.", "smiles": "O=P(O)(O)O + [OH2]->[In]([PH2])([Cl])[Cl] >> O=P(O)(O)[O][In](<-[OH2])([Cl])[Cl] + P", "free_energy_at_25_C_kJ_per_mol": {"ωB97M-V": -8.6, "PBE0-D3(BJ)": 0.4, "r²SCAN-D4": -6.6, "LC-ωPBE-D3(BJ)": -14.6, "CCSD(T)": -10.7, "ωB97M-V in C-PCM": -6.9}, "energy_without_thermal_terms_by_ωB97M-V_kJ_per_mol": -16.4}, "other_saddles_or_held_points": {"about": "These are the structures' own B3LYP-D4 energies, with no thermal terms, above the reactants' complex. None is on the paths above.", "list": [{"between": ["intermediate 2", "an intermediate with the bond whole, and a new group other than water on the metal"], "is_a_saddle": true, "energy_kJ_per_mol": 10.2, "changing_bonds_ang": ["O–H 1.22", "O–H 1.19"]}, {"between": ["intermediate 2", "an intermediate with the bond whole, and no new group other than water on the metal"], "is_a_saddle": false, "energy_kJ_per_mol": 13.3, "changing_bonds_ang": ["In–O 3.68"]}, {"between": ["an intermediate with the bond whole, and no new group other than water on the metal", "an intermediate with the bond whole, and a new group other than water on the metal"], "is_a_saddle": false, "energy_kJ_per_mol": 16.7, "changing_bonds_ang": ["In–O 3.68"]}, {"between": ["the reactants' complex", "an intermediate with the bond whole, and no new group other than water on the metal"], "is_a_saddle": true, "energy_kJ_per_mol": 41.0, "changing_bonds_ang": ["P–H 1.58", "O–H 1.38"]}, {"between": ["intermediate 3", "an intermediate with the bond whole, and a new group other than water on the metal"], "is_a_saddle": true, "energy_kJ_per_mol": 57.6, "changing_bonds_ang": ["P–H 1.63", "O–H 1.32"]}, {"between": ["the reactants' complex", "an intermediate with the bond whole, and a new group other than water on the metal"], "is_a_saddle": true, "energy_kJ_per_mol": 61.2, "changing_bonds_ang": ["In–O 2.68", "P–H 1.65", "O–H 1.29"]}]}, "starts_in_the_search": 9019, "series": ["InCl₂(H₂O) bound to an element of group V, in which what changes is the group that leaves", "InCl₂(H₂O)–PH₂ with each etchant"], "structures_ang": {"the separate cluster": ["O -1.457 1.219 0.413", "In -0.078 -0.555 0.003", "P 2.156 0.456 -0.484", "Cl -1.442 -1.635 -1.698", "Cl -0.651 -1.696 2.074", "H -1.400 1.918 -0.262", "H -2.404 1.009 0.494", "H 2.559 -0.665 -1.261", "H 2.718 -0.049 0.721"], "the reactants' complex": ["O -1.942 0.347 -0.586", "In -1.919 -1.009 1.151", "Cl -4.071 -0.293 2.038", "Cl -0.312 0.233 2.559", "P -1.345 -3.326 0.403", "O 2.406 -0.348 -2.931", "P 1.467 -0.435 -1.651", "O 1.898 0.654 -0.619", "O 1.839 -1.790 -0.976", "O 0.068 -0.307 -2.138", "O 1.883 -1.935 1.582", "O 0.895 2.986 -0.852", "O -1.615 2.892 0.260", "H -1.172 0.138 -1.194", "H -1.859 1.301 -0.323", "H -2.584 -3.860 0.854", "H -0.665 -3.622 1.617", "H 3.357 -0.451 -2.754", "H 1.490 1.595 -0.720", "H 1.820 -1.839 0.049", "H 1.547 -2.796 1.878", "H 1.261 -1.280 1.963", "H 1.433 3.651 -0.395", "H 0.006 3.022 -0.424", "H -1.630 2.908 1.231", "H -2.257 3.564 -0.019"], "saddle 1": ["O -1.789 -1.698 0.136", "In -2.115 0.357 1.068", "Cl -0.791 0.305 3.161", "Cl -4.235 -0.510 1.998", "P -2.332 2.358 -0.417", "O 1.845 0.857 1.575", "P 1.604 -0.178 0.394", "O 1.919 -1.610 0.925", "O 2.766 0.100 -0.592", "O 0.223 -0.034 -0.168", "O -0.002 -3.017 1.887", "O -0.085 0.847 -2.767", "O 2.374 1.883 -2.350", "H -2.518 -2.061 -0.397", "H -1.032 -1.530 -0.463", "H -3.024 3.094 0.586", "H -1.054 2.854 -0.043", "H 1.105 0.857 2.227", "H 1.144 -2.151 1.329", "H 2.636 0.854 -1.297", "H -0.787 -2.715 1.386", "H -0.181 -2.769 2.808", "H -0.078 0.078 -3.357", "H -0.055 0.471 -1.856", "H 2.979 1.782 -3.101", "H 1.484 1.577 -2.673"], "intermediate 1": ["O 0.209 0.168 3.600", "In -1.232 -0.924 -1.386", "Cl -3.061 -1.593 0.106", "Cl -0.574 -3.051 -2.448", "P -1.303 1.201 -2.703", "O 2.780 -0.720 -0.402", "P 1.553 -0.159 0.368", "O 2.005 -0.217 1.853", "O 1.385 1.320 -0.098", "O 0.284 -0.956 0.153", "O -2.061 0.720 2.185", "O -0.760 2.513 0.577", "O 2.326 -1.556 -2.787", "H -0.652 0.321 3.134", "H 0.074 -0.624 4.144", "H -2.041 0.610 -3.766", "H -0.037 0.934 -3.292", "H 2.609 -1.049 -1.359", "H 1.267 -0.065 2.568", "H -1.285 1.895 1.145", "H -2.812 1.060 2.698", "H -2.426 -0.009 1.643", "H -1.290 2.630 -0.229", "H 0.510 1.799 0.178", "H 1.511 -2.099 -2.774", "H 3.023 -2.151 -3.107"], "saddle 2": ["O 0.275 -0.214 3.543", "In -1.273 -0.223 -1.536", "Cl -1.806 2.090 -2.029", "Cl -3.159 -1.053 -0.250", "P -0.243 -1.614 -3.362", "O 2.611 0.051 -0.779", "P 1.560 0.336 0.248", "O 2.055 -0.238 1.636", "O 1.422 1.904 0.402", "O 0.164 -0.251 0.005", "O -2.082 0.615 2.397", "O -0.920 2.776 1.131", "O 2.637 -1.638 -2.743", "H -0.603 0.028 3.159", "H 0.155 -1.099 3.920", "H -0.624 -1.065 -4.599", "H -0.898 -2.859 -3.359", "H 2.635 -1.016 -1.942", "H 1.363 -0.231 2.377", "H -1.374 2.047 1.618", "H -2.828 0.779 2.995", "H -2.442 0.052 1.684", "H -1.372 2.807 0.269", "H 0.519 2.234 0.730", "H 1.347 -1.700 -3.107", "H 2.880 -2.518 -2.407"], "intermediate 2": ["O 0.815 -1.195 -0.016", "In 0.081 0.395 -1.462", "Cl -1.151 -1.393 -2.692", "Cl -0.432 2.351 -2.901", "P 2.377 -0.008 -2.778", "O -0.462 1.481 2.031", "P -1.686 0.910 1.374", "O -2.100 -0.485 1.999", "O -2.892 1.880 1.757", "O -1.608 0.762 -0.138", "O 1.503 -0.386 2.449", "O -1.570 -2.515 0.369", "O 1.263 1.764 -0.026", "H 0.076 -1.809 0.202", "H 1.148 -0.869 0.868", "H 3.106 -1.179 -2.499", "H 2.239 -0.077 -4.176", "H 0.831 0.337 2.460", "H -1.943 -1.273 1.400", "H -3.759 1.606 1.411", "H 2.360 0.062 2.510", "H 3.360 0.989 -2.636", "H -1.766 -3.434 0.611", "H -1.854 -2.409 -0.559", "H 0.720 1.825 0.806", "H 1.341 2.671 -0.365"], "saddle 3": ["O -1.695 -1.502 1.615", "In -1.822 -1.063 -0.591", "Cl -2.310 -3.380 -1.026", "Cl -3.774 0.337 -0.471", "P 1.765 -2.259 -0.665", "O 0.013 1.443 -2.508", "P 0.324 1.482 -1.048", "O 1.886 1.615 -0.746", "O -0.167 0.244 -0.270", "O -0.250 2.783 -0.394", "O -1.440 -0.728 -2.798", "O 0.299 0.105 2.390", "O -0.190 2.831 2.193", "H -0.967 -0.996 2.071", "H -1.557 -2.439 1.832", "H 2.886 -3.109 -0.864", "H 2.115 -1.355 -1.703", "H -0.941 -1.449 -3.217", "H 2.370 -1.497 0.368", "H 0.408 0.139 1.411", "H -0.865 0.093 -2.867", "H 2.422 0.863 -1.053", "H 0.036 1.904 2.440", "H 1.125 -0.262 2.744", "H -0.210 2.826 0.626", "H 0.540 3.374 2.531"], "the products' complex": ["O 3.284 -0.097 0.468", "In 1.775 1.421 1.255", "Cl 2.913 3.397 0.359", "Cl 2.671 1.491 3.544", "P -3.846 -1.673 -1.644", "O -0.791 1.398 -2.539", "P -0.560 0.758 -1.094", "O -1.613 1.315 -0.194", "O -0.693 -0.821 -1.298", "O 0.882 0.969 -0.676", "O 0.588 -0.425 1.931", "O 1.460 -2.101 0.010", "O -0.203 2.400 1.796", "H 2.791 -0.923 0.231", "H 3.972 -0.365 1.100", "H -4.655 -0.845 -2.462", "H -4.345 -2.908 -2.129", "H -0.165 1.103 -3.222", "H -4.672 -1.611 -0.495", "H -1.622 -1.144 -1.433", "H 0.854 -1.201 1.373", "H 0.773 -0.674 2.851", "H 1.527 -3.068 0.002", "H 0.736 -1.864 -0.606", "H -0.867 2.098 1.111", "H -0.194 3.371 1.759"], "intermediate 3": ["O 0.482 1.039 -4.584", "In 0.336 0.156 -2.396", "Cl -1.750 -0.965 -3.120", "Cl 2.092 -1.464 -2.838", "P 0.524 2.278 -1.085", "O -1.951 0.159 0.809", "P -1.311 -1.265 0.674", "O -1.090 -1.967 1.961", "O 0.003 -1.112 -0.191", "O -2.305 -2.055 -0.257", "O 0.730 -0.484 3.404", "O 2.131 -0.710 1.090", "O -0.700 1.673 2.484", "H 0.682 0.399 -5.289", "H 1.173 1.720 -4.651", "H 0.602 3.083 -2.256", "H -0.887 2.406 -0.972", "H -1.480 0.789 1.467", "H -2.286 -1.775 -1.206", "H 0.898 -0.971 0.339", "H 0.060 -1.135 3.088", "H 0.958 -0.733 4.313", "H 1.810 -0.632 2.023", "H 2.714 -1.485 1.076", "H -1.292 2.043 3.158", "H -0.145 1.007 2.960"], "held point 1": ["O 1.099 0.820 -5.045", "In 0.760 0.171 -2.888", "Cl -1.057 -1.367 -3.528", "Cl 2.663 -1.321 -2.669", "P 0.311 2.258 -1.593", "O -1.939 -0.009 0.156", "P -1.287 -1.375 0.571", "O -1.759 -1.916 1.871", "O 0.277 -1.205 0.489", "O -1.644 -2.363 -0.599", "O -0.302 -1.177 4.097", "O 1.024 0.430 2.399", "O -1.176 1.929 1.680", "H 1.412 0.125 -5.651", "H 1.737 1.551 -5.130", "H 0.994 1.759 -0.451", "H 1.471 2.883 -2.135", "H -1.685 0.785 0.752", "H -1.446 -2.051 -1.516", "H 0.666 -0.568 1.172", "H 0.175 -1.948 4.439", "H -0.850 -1.521 3.351", "H 1.945 0.661 2.592", "H 0.690 -0.119 3.158", "H -1.746 2.022 2.460", "H -0.332 1.546 2.018"]}, "run_times": ["search by a learned potential (OrbMol-v2) plus a model of solvation (26 atoms): 767 s on 32 vCPUs (AMD EPYC).", "convergence of saddles, with the descents to their ends, by B3LYP-D4 in C-PCM water, in PySCF, 13 runs (26 atoms): 362 to 1,130 s each on 16 vCPUs (AMD EPYC, Intel Xeon).", "relaxation of the lowest candidates by B3LYP-D4 in C-PCM water, in PySCF, 6 runs (26 atoms): 163 to 810 s each on 16 vCPUs (AMD EPYC).", "search by a learned potential (OrbMol-v2) plus a model of solvation, 5 runs (13 to 26 atoms): 125 to 2,496 s each on 16 vCPUs (AMD EPYC, Intel Xeon).", "vibrations by B3LYP-D4 in C-PCM water, in PySCF, 10 runs (26 atoms): 567 to 841 s each on 32 vCPUs (AMD EPYC).", "def2-TZVPD single points in PySCF, in four functionals in SMD water, and in ωB97M-V also in C-PCM and a vacuum, 13 runs (26 atoms): 548 to 1,020 s each on 8 vCPUs (AMD EPYC, Intel Xeon).", "search by a learned potential (OrbMol-v2) plus a model of solvation, 3 runs (4 to 9 atoms): 14 to 198 s each on 4 vCPUs (AMD EPYC).", "relaxation of the lowest candidates by B3LYP-D4 in C-PCM water, in PySCF, 5 runs (4 to 17 atoms): 14 to 276 s each on 4 vCPUs (AMD EPYC, Intel Xeon).", "vibrations by B3LYP-D4 in C-PCM water, in PySCF, 3 runs (4 to 9 atoms): 8 to 212 s each on 4 vCPUs (AMD EPYC).", "vibrations by B3LYP-D4 in C-PCM water, in PySCF, 3 runs (13 to 17 atoms): 212 to 220 s each on 16 vCPUs (AMD EPYC).", "def2-TZVPD single points in PySCF, in four functionals in SMD water, and in ωB97M-V also in C-PCM and a vacuum, 6 runs (4 to 17 atoms): 18 to 321 s each on 4 vCPUs (AMD EPYC, Intel Xeon).", "relaxation of the lowest candidates by B3LYP-D4 in C-PCM water, in PySCF (13 atoms): 260 s on 8 vCPUs (AMD EPYC)."]}